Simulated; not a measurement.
{"formula": "IrSnAs", "space_group": "P2_1/c", "property": "Bader charges", "method": {"name": "r²SCAN, with Bader's analysis of the density", "program": "our DFT code", "known_error": "In our tests on over 100 crystals, our DFT code's and VASP's mean charges of an element differed by 0.01 e in the median, and by about 0.3 e at most, in perchlorates, where our DFT code's match a calculation with all the electrons."}, "notes": ["A Bader charge is not an oxidation state: in a salt it's usually smaller, and in an alloy it also counts how the atoms share the space.", "Our own script averages the atoms' charges, and gives any maximum of the density on a bond between two like atoms of a non-metal or metalloid to those atoms.", "Electrons between the atoms, as in an electride, count as an atom's unless the density has a maximum there.", "The values leave out spin–orbit coupling."], "structure": {"cell": {"a": 6.424, "b": 6.31, "c": 6.497, "beta": 112.39}, "sites": [["Ir", "4e", 0.2057, 0.0165, 0.1958], ["Sn", "4e", 0.3577, 0.6334, 0.1212], ["As", "4e", 0.1514, 0.1329, 0.8251]], "relaxed_in": "r²SCAN", "starting_structure": "a calculated one from the Alexandria database"}, "values": {"mean_charges_e": {"Ir": -0.76, "Sn": 0.75, "As": 0.01}, "mean_basin_volumes_Å3": {"Ir": 21.1, "Sn": 20.5, "As": 19.3}}, "ground_state": {"method": "r²SCAN", "program": "our DFT code", "energy_above_hull_meV_per_atom": 81, "magnetic_order": "none"}, "run_times": {"this_property": ["Our DFT code, r²SCAN single point with Bader charges (12 atoms, 352 k-points): 20 s on 16 vCPUs (AMD EPYC)."]}}